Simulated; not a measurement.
{"formula": "Sc2Pt3Al9", "space_group": "C2/c", "property": "electric field gradients and quadrupole couplings", "method": {"name": "r²SCAN", "program": "dft", "known_error": "These runs use the DFT code's usual PAW data, as the ground state did."}, "notes": ["The gradients are for atoms at rest. Vzz is the tensor's principal value of largest size. A coupling is the size of eQVzz/h, for the isotope's tabulated quadrupole moment Q (Stone, IAEA, INDC(NDS)-0833, 2021). A site's number counts its element's sites in the structure's order.", "Spin–orbit coupling is left out, which can move the gradients at and beside Pt. In our tests it moved some heavy elements' by next to nothing, and Bi's in Bi₂Se₃ by over half.", "The gradients are those of the magnetic state, whose order, uneven filling of the orbitals or slight distortion can give a site a gradient or an asymmetry that the structure's symmetry forbids. Where it makes a site's atoms differ, the largest is given. An NQR line leaves out the hyperfine field of that order, which would split it.", "The remaining notes are on the crystal's structure and ground state.", "r²SCAN can give a metal moments that are too large, or that the real one lacks, and can choose the wrong order."], "caution": "Some of these results are doubtful; see the notes after them.", "values": {"sites": {"Sc": {"Vzz_1e21_V_per_m2": -0.89, "asymmetry": 0.29, "isotope": "45Sc", "quadrupole_coupling_size_MHz": 4.76, "highest_NQR_line_MHz": 1.01}, "Pt1": {"Vzz_1e21_V_per_m2": -6.01, "asymmetry": 0.5, "Vzz_axis": "at 50° to its shortest bond (to Al)"}, "Pt2": {"Vzz_1e21_V_per_m2": 4.64, "asymmetry": 0.51, "Vzz_axis": "at 32° to its shortest bond (to Al)"}, "Al1": {"Vzz_1e21_V_per_m2": -1.82, "asymmetry": 0.39, "isotope": "27Al", "quadrupole_coupling_size_MHz": 6.45, "highest_NQR_line_MHz": 1.88}, "Al2": {"Vzz_1e21_V_per_m2": 1.47, "asymmetry": 0.25, "isotope": "27Al", "quadrupole_coupling_size_MHz": 5.2, "highest_NQR_line_MHz": 1.54}, "Al3": {"Vzz_1e21_V_per_m2": -1.79, "asymmetry": 0.4, "isotope": "27Al", "quadrupole_coupling_size_MHz": 6.33, "highest_NQR_line_MHz": 1.84}, "Al4": {"Vzz_1e21_V_per_m2": 2.95, "asymmetry": 0.14, "isotope": "27Al", "quadrupole_coupling_size_MHz": 10.4, "highest_NQR_line_MHz": 3.12}, "Al5": {"Vzz_1e21_V_per_m2": 1.42, "asymmetry": 0.19, "isotope": "27Al", "quadrupole_coupling_size_MHz": 5.05, "highest_NQR_line_MHz": 1.5}}}, "structure": {"cell": {"a": 13.042, "b": 7.509, "c": 10.196, "beta": 115.14}, "sites": [["Sc", "8f", 0.1689, 0.0839, 0.2498], ["Pt", "4c", 0.25, 0.25, 0], ["Pt", "8f", 0.0858, 0.2424, 0.5003], ["Al", "4e", 0, 0.3693, 0.25], ["Al", "8f", 0.0578, 0.0803, 0.9225], ["Al", "8f", 0.1049, 0.3131, 0.7485], ["Al", "8f", 0.1066, 0.4144, 0.0669], ["Al", "8f", 0.2259, 0.4153, 0.4247]], "relaxed_in": "r²SCAN", "starting_structure": "a calculated one from the Alexandria database"}, "ground_state": {"method": "r²SCAN", "program": "dft", "energy_above_hull_meV_per_atom": 36, "magnetic_order": "ferromagnetic"}, "notes_on_the_results": {"notes": ["By Löwdin's projections in the DFT code, Pt1's d orbitals hold 8.99 electrons, and dxy + dx²−y² − (dxz + dyz)/2 − dz² is +0.04, with z along the axis of Vzz; Pt2's d orbitals hold 8.98 electrons, and dxy + dx²−y² − (dxz + dyz)/2 − dz² is −0.01, with z along the axis of Vzz. These counts move charge from anions to cations, so they compare only between sites with like neighbours, and to about 0.03 electron. A positive imbalance makes Vzz more positive, but uneven p orbitals, which aren't counted, often outweigh it.", "The gradient at Pt1 and Pt2 is what is left of large parts that cancel.", "At Sc, Al1, Al2, Al3, Al4 and Al5, a coarser mesh of k-points may change the gradient by up to a quarter, or by 0.04 × 10²¹ V/m² where it is small.", "We haven't compared a gradient at Pt1 and Pt2 with measurement, so the known error doesn't cover it."]}, "run_times": {"this_property": ["r²SCAN single point with electric field gradients (28 atoms, 240 k-points, spin-polarised): 1.9 min on 16 vCPUs (Intel Xeon).", "r²SCAN single point with electric field gradients on a coarser k-mesh as a check (28 atoms, 144 k-points, spin-polarised): 64 s on 16 vCPUs (Intel Xeon).", "r²SCAN single point (28 atoms, 256 k-points, spin-polarised): 76 s on 16 vCPUs (AMD EPYC).", "Together these used 68 vCPU-minutes."]}}